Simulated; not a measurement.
{"formula": "Rb3Ce3ZrS8", "space_group": "R-3m", "property": "band gap", "method": {"name": "HSE06, without phonons or spin–orbit coupling", "program": "dft", "known_error": "We have no test on such magnets, and in our tests on 44 magnetic insulators of 3d metals HSE06 missed the measured gap by 0.7 eV on average."}, "notes": ["The least direct gap is taken within one spin.", "The remaining notes are on the crystal's structure and ground state.", "r²SCAN leaves the 4f electron of trivalent Ce at the Fermi level, which can make an insulator a metal. A partly filled 4f shell has several states in r²SCAN, and a calculation can end in one that is up to 0.1 eV per atom above the lowest.", "r²SCAN+rVV10 can choose the wrong magnetic order, or give one to a crystal that really has none."], "caution": "The crystal's structure or ground state is in some doubt; see the notes after the results.", "values": {"band_gap_eV": 2.48, "gap_type": "between opposite spins", "valence_top_at": "Γ", "conduction_bottom_at": "Γ", "least_direct_gap_eV": 2.52, "least_direct_gap_at": "Γ"}, "structure": {"cell": {"a": 8.234, "c": 23.144}, "sites": [["Rb", "9d", 0.5, 0, 0.5], ["Ce", "9e", 0.5, 0, 0], ["Zr", "3a", 0, 0, 0], ["S", "6c", 0, 0, 0.2667], ["S", "18h", 0.1529, 0.8471, 0.0622]], "relaxed_in": "r²SCAN+rVV10", "starting_structure": "a calculated one from the Alexandria database"}, "ground_state": {"method": "r²SCAN+rVV10", "program": "dft", "energy_above_hull_meV_per_atom": 24, "band_gap_eV": 0.45, "magnetic_order": "ferrimagnetic", "kind_of_order_is_decided_in_this_method": false}, "notes_on_the_results": {"notes": ["The valence top is in the minority spin, and the conduction bottom in the other.", "The remaining notes are on the crystal's structure and ground state.", "The magnetic order is undecided, since the states that were compared may fill their orbitals differently."]}, "run_times": {"this_property": ["HSE06 single point with band energies (15 atoms, 16 k-points, bands at 3 k-points, spin-polarised): 9.4 min on 16 vCPUs (Intel Xeon)."]}}